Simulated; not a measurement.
{"formula": "Pd2Pt4Ag", "space_group": "C2/m", "property": "orbital make-up of the electronic states", "method": {"name": "r²SCAN, with Löwdin's projections of the states", "program": "our DFT code", "known_error": "In our tests on 61 crystals, our DFT code and VASP agreed within 0.05 eV on a centre and 1 point on a share nine times in ten, but another choice of orbitals often changes a share by 10 to 60% of itself, and typically moves a centre by 0.1 eV, or by 0.3 for an early metal's d and 0.7 for a metal's p."}, "notes": ["Our DFT code projects the states on free atoms' orbitals, made orthogonal by Löwdin's method, and our own script averages over energy, so counts and shares are approximate.", "A shell's centre is the mean energy of the middle 80% of its filled states, over all its element's atoms, and its marks are the means around their 10% and 90% points. Its count includes its share of the bonds, so a formally empty shell has one too.", "Energies are from the Fermi level, and states are counted down to −12 eV. A shell may have gaps between its marks, so its centre is a mean and needn't be a level. Weight in a distant band can pull a mark far out, and the centre too.", "Densities of states are of both spins, and are converged to about 5%, except beside narrow peaks and in dips. Those at the Fermi level are averaged over about 0.1 eV, so beside a steep edge they take in its tail.", "The rest of the states lies in shells that aren't named, such as most elements' outer s, or in no orbital, as between the atoms. Most metals' empty p shells aren't projected on, so their neighbours' counts and shares take in part of that weight.", "These states are calculated without spin–orbit coupling, which would split Pt 5d."], "values": {"filled_shells": {"Pd 4d": {"electrons_per_atom": 9.3, "centre_eV": -2.54, "lower_mark_eV": -5.1, "upper_mark_eV": -0.6}, "Pt 5d": {"electrons_per_atom": 9.0, "centre_eV": -3.09, "lower_mark_eV": -5.7, "upper_mark_eV": -0.5}, "Ag 4d": {"electrons_per_atom": 9.8, "centre_eV": -4.31, "lower_mark_eV": -5.7, "upper_mark_eV": -1.9}}, "states_at_the_fermi_level_per_eV_per_atom": 1.39, "mean_states_per_eV_per_atom_in_ranges_from_the_fermi_level": {"−1.5 to 0 eV": 1.49, "−0.3 to 0 eV": 1.77, "0 to 0.3 eV": 1.03, "0 to 1.5 eV": 0.46}, "shares_at_the_fermi_level_percent": {"Pt 5d": 64, "Pd 4d": 29, "Ag 4d": 2, "the rest": 5}, "states_at_the_fermi_level_per_eV_per_atom_of_its_element": {"Pd 4d": 1.4, "Pt 5d": 1.57, "Ag 4d": 0.21}}, "structure": {"cell": {"a": 8.738, "b": 3.962, "c": 6.299, "beta": 99.06}, "sites": [["Pd", "4i", 0.2867, 0, 0.8585], ["Pt", "4i", 0.1443, 0, 0.4306], ["Pt", "4i", 0.4286, 0, 0.2908], ["Ag", "2a", 0, 0, 0]], "relaxed_in": "r²SCAN", "starting_structure": "a calculated one from the Alexandria database"}, "ground_state": {"method": "r²SCAN", "program": "our DFT code", "energy_above_hull_meV_per_atom": 40, "magnetic_order": "none"}, "notes_on_the_results": {"notes": ["Within 1.5 eV of the Fermi level the density of states, per eV and atom and averaged over about 0.1 eV, is highest (1.91) at −0.20 eV. Within 1.5 eV of the Fermi level it is lowest (0.24) at +0.80 eV."]}, "run_times": {"this_property": ["Our DFT code, r²SCAN single point with density of states (7 atoms, 600 k-points, 3,564-point k-mesh for the density of states): 31 s on 16 vCPUs (AMD EPYC)."]}}